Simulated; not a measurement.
{"formula": "Na2SiO2(OH)2·4H2O", "space_group": "P-1", "property": "point defect", "of": {"defect": "P on Si's site"}, "method": {"name": "r²SCAN+rVV10 supercell at one k-point, searched from several starting structures in PBEsol, corrected for its size, and set against HSE06's band edges", "program": "VASP 6.6.1, with our DFT code for the band edges and the permittivity, and pydefect 0.10.1 for the correction"}, "notes": ["Charges from +1 to −1 were calculated, in a supercell of 126 atoms whose images lie 9.5 Å apart. There, at one mean-value k-point, away from Γ, VASP relaxed twelve defect structures with PBEsol, and then, with r²SCAN+rVV10, the best at each charge that the defect held. A relaxation stops, often at its first step in the second functional, once it is predicted to gain under 4 meV more in the first or 8 meV in the second, and that gain is counted. One that runs out of steps may have up to 50 meV left. The size correction (after Kumagai and Oba) uses a static permittivity of 4.3 to 5.3 by axis.", "Only the nearest neighbours are listed, so longer bonds may be left out.", "The remaining notes are on the crystal's structure and ground state.", "The gap in r²SCAN+rVV10 is typically 20 to 30% too narrow, by our tests."], "caution": "Some of these results are doubtful; see the notes after them.", "structure": {"cell": {"a": 6.593, "b": 7.843, "c": 8.425, "alpha": 108.71, "beta": 98.05, "gamma": 105.1}, "sites": [["Na", "2i", 0.129, 0.3133, 0.1612], ["Na", "2i", 0.3168, 0.5429, 0.6502], ["H", "2i", 0.0062, 0.8437, 0.2143], ["H", "2i", 0.0703, 0.7697, 0.5797], ["H", "2i", 0.1395, 0.1671, 0.4131], ["H", "2i", 0.1533, 0.469, 0.8915], ["H", "2i", 0.2488, 0.1908, 0.8454], ["H", "2i", 0.2821, 0.9181, 0.4399], ["H", "2i", 0.2912, 0.6869, 0.9879], ["H", "2i", 0.3846, 0.6795, 0.4051], ["H", "2i", 0.422, 0.139, 0.0422], ["H", "2i", 0.4586, 0.68, 0.2385], ["Si", "2i", 0.4699, 0.0359, 0.2667], ["O", "2i", 0.0868, 0.2745, 0.4215], ["O", "2i", 0.1286, 0.2398, 0.8729], ["O", "2i", 0.1722, 0.5959, 0.8868], ["O", "2i", 0.2598, 0.9761, 0.3511], ["O", "2i", 0.3254, 0.8167, 0.5766], ["O", "2i", 0.3847, 0.1541, 0.1551], ["O", "2i", 0.4198, 0.5964, 0.3032], ["O", "2i", 0.4876, 0.1483, 0.857]], "relaxed_in": "r²SCAN+rVV10", "starting_structure": "a calculated one from the Materials Project"}, "values": {"stable_charges": null, "transition_levels": null, "formation_energy_with_fermi_level_at_valence_band_top_eV": null, "formation_energy_with_fermi_level_in_mid_gap_eV": null}, "ground_state": {"method": "r²SCAN+rVV10", "program": "our DFT code", "energy_above_hull_meV_per_atom": 3, "magnetic_order": "none"}, "notes_on_the_results": {"notes": ["The band edges are HSE06's, by our DFT code, 6.4 eV apart. Aligned by the mean electrostatic potential, HSE06's valence-band top lies 0.78 eV below r²SCAN+rVV10's, and its conduction-band bottom 0.47 eV above r²SCAN+rVV10's, whose gap is 5.16 eV with the supercell's settings. Unless it is said below, a deep level stays put while those edges move, so its depth changes by that edge's shift.", "The defect's levels aren't settled, since at a charge of 0 a run didn't finish or didn't settle.", "The study goes on without counting those runs of the defect, so none of the numbers below is settled. That leaves no calculated state at a charge of 0, though one there may be stable. It may lie far lower, so any formation energy below may be far too high, and any charge beyond those that were calculated is a guess. As the Fermi level rises through the gap, the defect's charge goes from +1 to −1. (+1/−1) isn't settled: at a charge of 0, a state that holds its electron may be missing. Whatever that state's energy, the charges +1 and −1 cross 5.19 eV above the valence-band top and 1.22 eV below the conduction-band bottom, so the donor level is at least that deep. The charge of −1 may not be stable at all, since the state at a charge of 0 may lie lower.", "At a charge of +1, it has 4 O at 1.55 Å, where Si had 4 O at 1.61 to 1.67 Å. At a charge of −1, it has 3 O at 1.58 to 1.67 Å, where Si had 4 O at 1.61 to 1.67 Å (of which 1 O is now 3.08 Å away), and lies 0.7 Å off the site, and one O atom has moved 1.8 Å off its site.", "Formation energy, not settled: 0.91 eV with the Fermi level in mid-gap (−2.30 eV at the valence-band top and 1.67 eV at the conduction-band bottom), under the conditions of growth that favour the defect most, with chemical potentials, counted from the elements at 0 K, of −5.48 eV for P and −5.62 eV for Si, in equilibrium with H₂ gas at 1000 K and 1 bar, solid Na₂SiO₃ from the Materials Project, solid Na₂SiO₂(OH)₂·5H₂O from the Materials Project, solid Na₂Si₂O₅ from the Materials Project and solid Na₃PO₄·3H₂O (structure by analogy). Where the energy is below zero, the defect would form until it had moved the Fermi level. These energies put the crystal 3 meV per atom above its competing phases of other formulas, which is within the functional's error, so it is taken as level with them, which narrows the chemical potentials' range or fixes them.", "At a charge of +1 and 0 at least one starting structure didn't settle, or rearranged the whole cell, and is left out.", "These further numbers aren't settled. With a calculated band mass of 0.52 free-electron masses, a hydrogen-like model would bind the electron at a charge of 0 by roughly 0.31 eV, though it doesn't hold for so tight an orbit."], "on_the_method": {"known_error": "Twenty donors' levels were 0.15 eV from measured ones on average, but the seven deeper than 0.1 eV were 0.4 off and the worst 1.4; formation energies were 0.5 eV off for Schottky and Frenkel pairs, nearly all in halides, and a like calculation of neutral oxygen vacancies was 0.8 eV off."}}, "run_times": {"this_property": ["Our DFT code, r²SCAN single point, 2 runs (42 atoms): 7 s (36 k-points) and 17 s (120 k-points) on 16 vCPUs (AMD EPYC).", "Our DFT code, r²SCAN single point with band energies, 2 runs (42 atoms, 36 k-points): 11 s (bands at 30 k-points) and 21 s (bands at 145 k-points) on 16 vCPUs (AMD EPYC).", "Our DFT code, HSE06 single point with band energies (42 atoms, 18 k-points, bands at 1 k-point): 1.7 min on 16 vCPUs (AMD EPYC).", "Our DFT code, r²SCAN single point with band energies (42 atoms, 60 k-points, bands at 4 k-points): 26 s on 16 vCPUs (AMD EPYC).", "Our DFT code, r²SCAN DFPT Γ-point phonons, permittivity and Born charges with their ground state (42 atoms, 36 k-points, further k-points of its own for the field's response): 87 s on 16 vCPUs (AMD EPYC).", "pydefect, finite-size charge corrections, 14 runs: 2 to 3 s each on 4 vCPUs, summing to 33 s.", "Its runs, timed or not, include those on the perfect crystal, and any on an element, but not those behind its hull of competing phases."]}}